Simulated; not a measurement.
{"formula": "FeRu3Al4", "space_group": "I4/mmm", "property": "relaxed structure and formation energy", "method": {"name": "r²SCAN", "program": "dft", "known_error": "On magnetic metals in our tests, it missed measured formation enthalpies by 0.08 eV per atom and volumes by 2% on average. Its competing phases and elements may have used any of our builds. Put on one zero, their energies agreed within 0.13 meV per atom in nine of ten, but about one magnetic run in fifty ended in another state."}, "notes": ["A learned potential took the relaxation's first steps, and DFT finished it. No distortion of lower symmetry was looked for, except any that an order of spins or orbitals brings, so the crystal may be unstable against one.", "The hull is built from a list of measured and predicted phases of these elements, in the same method. Most of those were relaxed by a learned potential and then loosely by DFT, which in a few left the potential's cell as it was.", "In our tests the cohesive energies of 22 transition metals missed by 0.4 eV per atom on average, and a compound carries its elements' errors in proportion.", "The states at the Fermi level are averaged over about 0.1 eV.", "A label such as Ru1 counts that element's sites, in the structure's order.", "The formation energy is relative to ferromagnetic bcc Fe, hcp Ru and fcc Al.", "Our list of phases has no other structure of this formula, so none was compared.", "r²SCAN puts the magnetic metals Cr, Fe and Co too low in energy beside many of their compounds, so one that has been made can seem unstable, most of all where that element is among its competing phases. In our tests, the formation energies of CoSb, Co₂P, Zr₂Co, HfCo₂, FeGe, FeSi and Cr₃Si lay about 0.1 to 0.2 eV per atom above measured ones, but those of Pt's alloys with Cr or Fe (CrPt₃, FePt, FePt₃ and Fe₃Pt) lay about as far below.", "r²SCAN can give a metal moments that are too large, or that the real one lacks, and can choose the wrong order."], "structure": {"cell": {"a": 4.266, "c": 11.595}, "sites": [["Fe", "2a", 0, 0, 0], ["Ru", "2b", 0, 0, 0.5], ["Ru", "4e", 0, 0, 0.2436], ["Al", "8g", 0, 0.5, 0.1274]], "relaxed_in": "r²SCAN", "before_relaxation": {"source": "a calculated one from the Alexandria database", "space_group": "I4/mmm", "cell": {"a": 4.226, "c": 11.9}, "sites": [["Fe", "2a", 0, 0, 0], ["Ru", "2b", 0, 0, 0.5], ["Ru", "4e", 0, 0, 0.2475], ["Al", "8g", 0, 0.5, 0.1251]]}}, "values": {"formation_energy_eV_per_atom": -0.627, "energy_above_hull_meV_per_atom": 35, "cohesive_energy_eV_per_atom": 5.37, "band_gap_eV": 0.0, "states_at_fermi_level_per_eV_per_atom": 0.3, "unenhanced_sommerfeld_coefficient_mJ_per_K2_per_mol_of_atoms": 0.7, "density_g_per_cm3": 7.35, "volume_Å3_per_atom": 13.19, "magnetic_order": "antiferromagnetic", "kind_of_order_is_decided_in_this_method": true, "net_moment_μB_per_formula_unit": 0.0, "dimensions_of_bonding": 3, "is_polar": false, "nearest_neighbours_Å": {"Ru–Al": 2.52, "Fe–Al": 2.59}, "neighbours": {"Fe": "8 Al at 2.59 Å and 6 Ru (2 at 2.82 and 4 at 3.02 Å)", "Ru1": "8 Al at 2.59 Å, 2 Ru at 2.97 Å and 4 Fe at 3.02 Å", "Ru2": "8 Al (4 at 2.52 and 4 at 2.60 Å), 1 Fe at 2.82 Å and 5 Ru (1 at 2.97 and 4 at 3.02 Å)", "Al": "6 Ru (2 at 2.52, 2 at 2.59 and 2 at 2.60 Å), 2 Fe at 2.59 Å and 6 Al (1 at 2.84, 1 at 2.96 and 4 at 3.02 Å)"}, "lowest_mixture_of_other_formulas": [{"formula": "FeRu5Al6", "space_group": "Immm", "share_of_atoms": 0.5, "formation_energy_eV_per_atom": -0.685, "structure_is_from": "Alexandria"}, {"formula": "Ru2Al3", "space_group": "I4/mmm", "share_of_atoms": 0.417, "formation_energy_eV_per_atom": -0.766, "structure_is_from": "the Materials Project"}, {"formula": "Fe", "share_of_atoms": 0.083}], "energy_above_that_mixture_meV_per_atom": 35}, "notes_on_the_results": {"notes": ["Its electrons could fill whole bands, but these overlap the next by at least 1.36 eV."]}, "run_times": {"relaxation_and_ground_state": ["The learned potential PET-OMat, first guess at the structure, which DFT may not use (8 atoms): 11 s on 4 vCPUs (AMD EPYC).", "r²SCAN single point, 6 runs: from 9 s (8 atoms, 400 k-points, light settings) to 24 s (8 atoms, 864 k-points, spin-polarised) on 4 vCPUs (AMD EPYC), summing to 94 s.", "r²SCAN single point, 4 runs (16 atoms, spin-polarised): from 10 s (200 k-points, light settings) to 26 s (480 k-points) on 16 vCPUs (AMD EPYC), summing to 72 s.", "r²SCAN relaxation, 2 runs (spin-polarised): 10 s (8 atoms, 400 k-points, 6 steps) and 64 s (16 atoms, 480 k-points, 5 steps) on 16 vCPUs (AMD EPYC).", "r²SCAN single point with band energies (16 atoms, 480 k-points, bands at 285 k-points, spin-polarised): 48 s on 16 vCPUs (AMD EPYC).", "Together these used 59 vCPU-minutes."]}}